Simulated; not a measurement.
{"step": "SiH3Cl* → SiH3* + Cl*", "covered_by": "CH3*, 6 in the cell, or 3.8 a nm²", "face": "PtSi(011)", "about": "Part of a network of reactions for the thermal atomic layer deposition of PtSi on itself. The slab was cut from the crystal at rev-vdW-DF2's lattice (a = 5.657, b = 3.626, c = 5.967 Å), and is 8.2 Å thick, with its lowest 50% of atoms held and Si outermost. In rev-vdW-DF2 it had the lowest surface energy of 37 endings of 9 low-index faces that aren't polar, each in its smallest cell, at chemical potentials midway between those of the film's equilibria with its two neighbouring solids. In rev-vdW-DF2's tests of this slab with Cl, CO and an adatom, a finer k-mesh than the energies' moved an energy of adsorption by up to 0.02 eV (1.4%), and more held layers by 0.11 eV (9.7%), where the percentages are of those energies' mean size.", "method": "Plane-wave PAW DFT in our DFT code. rev-vdW-DF2 made the structures and vibrations, from starts that learned potentials proposed, and r²SCAN+rVV10, optB88-vdW and RPBE are single points on those structures. optB88-vdW is close kin to rev-vdW-DF2, so their agreement shows little. RPBE has no dispersion, so it binds large fragments too weakly, to the slab and to each other. A star marks what is adsorbed. Energies are electronic, with no zero-point energy unless they say so. PET-MAD ran with D3 dispersion. The slab is Pt48Si48, with its lowest 48 atoms held, in a cell of 1.58 nm² by 25 Å, with a dipole correction. Its k-mesh is 2×2 shifted for structures and 2×2 shifted for energies, which are extrapolated from a Gaussian smearing of 0.2 eV. Each energy had a search for lower electronic states. rev-vdW-DF2's also tested for a magnet, and the other methods have spin only where it found one. In a bond or a structure the slab's atoms are marked (s) and the layer's (l), and z is from the slab's highest atom under the layer alone. Atoms count as bonded within 1.22 times the sum of their covalent radii plus 0.1 Å, and hollows of different stacking aren't told apart. Wavenumbers are with the slab held still, so by the reduced mass the stretch of a bond to one of its atoms is too low, by up to about half where that atom is much the lighter. The layer is held still too, so the stretch of a heavy atom's bond to one of its light atoms can be several times too low. The layer's copies are spectators, and whatever the equation names is added to them. Every structure has that same count, which stay whole on the slab but are arranged anew, and its energy is taken against the layer alone, as its own search arranged it, which needn't be the lowest way. What is added can squeeze the spectators into the rest of a small cell, which can cost more than on a wide face at this coverage. Only a metal atom that is added, bare or in a complex, may bond to spectators, and not if one of its ligands is their like. Any other bond to one counts as another species, and so as another step. Whether such a layer would form, or last at a process's temperature, isn't tested here. Each reactant and product is at its lowest found, in a cell of its own with the whole layer. But SiH3Cl* was sought by landing the free molecule, so a lower form may lie behind a barrier. A path may pass through such a form, and the values still count from the given one.", "the_layer_alone_in_rev-vdW-DF2": {"copies_by_their_bonds": {"C to 1 Si": 6}}, "search": "The learned potential PET-MAD began 18 scans and 40 guesses with the bonds half made, tried tops in 112 further arrangements of the spectators, and refined the lowest. DFT tried 3 of its lowest paths, and a lower one may exist. Moves between sites, of the spectators too, are taken to be faster than the step.", "known_errors": ["Against 15 barriers of small molecules on Ru, Rh, Ir and NiAl, derived from measurements (three are those of functionals that match molecular beams, one of them RPBE), the mean absolute error was 0.41 eV (46% of the mean size) in rev-vdW-DF2, 0.50 (55%) in r²SCAN+rVV10, 0.35 (39%) in optB88-vdW and 0.16 (18%) in RPBE. On average rev-vdW-DF2 put the 7 from the gas 0.56 eV (77%) too low, the 5 splittings on the surface 0.29 eV (31%) too low and the 3 recombinations 0.28 eV (22%) too high. In rev-vdW-DF2, 29 differences between them of over 0.2 eV (0.87 on average) were 58% off, and 86% had the right sign. So rev-vdW-DF2 missed our pass mark (0.2 eV and 25%, with differences under 50% off and 85% right in sign). RPBE met it. Trends between faces are barely tested. No measured case had a halogen, a precursor or a large ligand, or was on Mo or a silicide.", "That check is of clean faces. Among spectators only two values were checked, water's binding among O on Ru and CO's barrier to burning among O on Rh (with 0.44 of a layer, against the measured 0.5), and the mean absolute error was 0.18 eV (20% of the mean size) in rev-vdW-DF2, 0.33 (37%) in r²SCAN+rVV10, 0.18 (21%) in optB88-vdW and 0.27 (30%) in RPBE. These are too few for a pass.", "A lower arrangement may exist. A fragment that is no step's reactant has seldom had such a start.", "Of 161 random states and tops on covered faces, a search twice as long from another seed found one lower by over 0.1 eV for 29 (18%), by 1.12 eV at most, and only a higher one for 25. It found one for 1 of the 2 that had none.", "In 14 random cases with no spin in the narrower cells, VASP's r²SCAN+rVV10 gave the saddles' heights over their two ends within 0.008 eV of this program's on average (1.0% of their mean size), and 0.04 eV at worst."], "outcome": "The top is a saddle that was converged on DFT's forces, with a negative curvature along its mode. DFT relaxations from its two sides gave the structures before and after it. Those could stop at 0.05 eV/Å, so either may be a shelf and no true minimum.", "top_above_the_reactants_eV": {"covered": {"rev-vdW-DF2": 0.51, "r²SCAN+rVV10": 0.51, "optB88-vdW": 0.6, "RPBE": 0.85, "range": "0.34 eV, 55% of their mean size (0.09 eV without RPBE)"}, "clean": {"rev-vdW-DF2": 0.43, "r²SCAN+rVV10": 0.42, "optB88-vdW": 0.51, "RPBE": 0.7}}, "top_above_the_free_molecule_eV": {"covered": {"rev-vdW-DF2": 0.16, "r²SCAN+rVV10": 0.12, "optB88-vdW": 0.14, "RPBE": 1.07, "range": "0.95 eV, 255% of their mean size (0.04 eV without RPBE)", "signs": "agree"}, "clean": {"rev-vdW-DF2": 0.12, "r²SCAN+rVV10": 0.07, "optB88-vdW": 0.11, "RPBE": 0.88}}, "top_above_the_products_eV": {"covered": {"rev-vdW-DF2": 1.9, "r²SCAN+rVV10": 2.15, "optB88-vdW": 1.92, "RPBE": 2.17, "range": "0.27 eV, 13% of their mean size (0.25 eV without RPBE)"}, "clean": {"rev-vdW-DF2": 1.8, "r²SCAN+rVV10": 2.06, "optB88-vdW": 1.81, "RPBE": 2.08}}, "reaction_energy_eV": {"covered": {"rev-vdW-DF2": -1.39, "r²SCAN+rVV10": -1.64, "optB88-vdW": -1.32, "RPBE": -1.32, "range": "0.32 eV, 23% of their mean size (0.32 eV without RPBE)", "signs": "agree"}, "clean": {"rev-vdW-DF2": -1.37, "r²SCAN+rVV10": -1.64, "optB88-vdW": -1.31, "RPBE": -1.38}}, "rise_of_the_top_from_the_clean_face_eV": {"rev-vdW-DF2": 0.04, "r²SCAN+rVV10": 0.05, "optB88-vdW": 0.03, "RPBE": 0.18, "range": "0.15 eV, of values near zero (0.02 eV without RPBE)", "signs": "too near zero to tell"}, "rates": {"about": "By transition-state theory, at kT/h over the highest in free energy of the top and the two sides, with no tunnelling, diffusion or count of equivalent paths. Where two fragments meet, a constant is per site, and is to be multiplied by both coverages. The adsorbate's atoms vibrate harmonically on a rigid slab, with imaginary modes and those under 50 cm⁻¹ raised to that, which understates the entropy of what is loosely bound. They leave out the layer's own vibrations and the entropy of its arrangements.", "°C": [200, 300, 400], "forward": {"rev-vdW-DF2_zero_point_change_to_the_top_eV": -0.05, "rev-vdW-DF2_prefactor_over_the_top_at_300_°C_per_s": "3.6e+11", "log10_rate_constant_per_s": {"rev-vdW-DF2": [6.6, 7.5, 8.1], "r²SCAN+rVV10": [6.6, 7.5, 8.1], "optB88-vdW": [5.7, 6.7, 7.5], "RPBE": [3.0, 4.5, 5.6], "range": [3.6, 3.0, 2.5], "range_without_RPBE": [0.9, 0.8, 0.6]}}, "backward": {"rev-vdW-DF2_zero_point_change_to_the_top_eV": -0.02, "rev-vdW-DF2_prefactor_over_the_top_at_300_°C_per_s": "2.8e+12", "log10_rate_constant_per_s": {"rev-vdW-DF2": [-7.6, -4.1, -1.6], "r²SCAN+rVV10": [-10.2, -6.2, -3.4], "optB88-vdW": [-7.8, -4.3, -1.8], "RPBE": [-10.4, -6.4, -3.6], "range": [2.8, 2.3, 2.0], "range_without_RPBE": [2.6, 2.1, 1.8]}}, "from_the_gas": {"about": "Of an ideal gas that is trapped at every collision, and then either leaves or takes this step, on 15 sites a nm². It assumes a free way to where the path begins, which may be a ready hole in the layer, so the real chance may be orders of magnitude lower.", "collisions_per_site_and_s_at_10_Pa": [9900.0, 9000.0, 8300.0], "log10_chance_per_collision_if_the_way_in_is_free": {"rev-vdW-DF2": [-5.1, -4.7, -4.4], "r²SCAN+rVV10": [-4.8, -4.4, -4.1], "optB88-vdW": [-5.0, -4.5, -4.2], "RPBE": [-14.8, -12.7, -11.2], "range": [10.0, 8.3, 7.1], "range_without_RPBE": [0.3, 0.3, 0.3]}}}, "in_rev-vdW-DF2": {"apart": {"SiH3Cl*": "it lies clear of the slab", "Cl*": "Cl to 1 Si", "SiH3*": "Si to 1 Si"}, "along_the_path": {"before": {"eV_against_the_top_on_the_structures_mesh": -0.5, "parting_Si1–Cl5_Å": 2.08, "bonded": "it lies clear of the slab"}, "top": {"eV_against_the_top_on_the_structures_mesh": 0.0, "parting_Si1–Cl5_Å": 2.42, "bonded": "Cl to 1 Si"}, "after": {"eV_against_the_top_on_the_structures_mesh": -1.86, "parting_Si1–Cl5_Å": 4.88, "bonded": "Si to 1 Si; Cl to 1 Si"}}, "at_the_top": {"bonds_to_the_slab_Å": {"Cl5–Si(s)": [2.44]}, "own_bonds_Å": {"Si1–H2": 1.5, "Si1–H3": 1.47, "Si1–H4": 1.49, "Si1–Cl5": 2.42}, "bader_charge_e": -0.18, "bader_charges_e": {"Si1": 2.35, "H2": -0.64, "H3": -0.63, "H4": -0.6, "Cl5": -0.67}, "work_function_eV": {"the_layer_alone": 4.23, "with_it": 4.18}, "wavenumbers_cm-1": "217i 63 80 120 155 170 218 541 621 681 734 866 2017 2140 2263", "to_the_nearest_spectators_Å": ["H3–C(l) 2.68", "Cl5–H(l) 2.84", "Cl5–H(l) 3.37"], "structure_Å": "Si1 0.00 0.00 2.03; H2 -0.32 -0.38 3.43; H3 1.39 0.43 1.82; H4 -1.06 -0.26 1.01; Cl5 -0.68 2.32 2.15; Si(s) -1.24 3.06 -0.10; C(l) 3.99 -0.23 1.78; H(l) -3.35 1.36 2.26; H(l) -0.54 5.68 2.30"}}, "notes": ["In RPBE the reactant lies above the free molecule at this structure, so barriers and rates from that state mean little there."], "run_times": ["a search for a fragment's layers with the learned potential PET-MAD (176 atoms): 6,573 s on 16 vCPUs (AMD EPYC).", "anneals by molecular dynamics, and relaxations with a learned potential, and not DFT (120 atoms): 118 s on one shared H100.", "relaxations with a learned potential, and not DFT (120 atoms): 1 s on one shared H100.", "rev-vdW-DF2 relaxation of a slab in our DFT code, 4 runs (120 atoms): 216 to 423 s each on 16 vCPUs (AMD EPYC).", "rev-vdW-DF2 single point on a slab in our DFT code, with a search for lower electronic states, 3 runs (120 to 125 atoms): 105 to 1,069 s each on 16 vCPUs (AMD EPYC, Intel Xeon).", "a search for a fragment's poses with the learned potential PET-MAD (101 atoms): 316 s on 16 vCPUs (Intel Xeon).", "a search for a step's saddles with the learned potential PET-MAD, 2 runs (101 to 125 atoms): 1,484 to 2,247 s each on 16 vCPUs (AMD EPYC, Intel Xeon).", "a search for a fragment's poses among spectators with the learned potential PET-MAD (125 atoms): 261 s on 16 vCPUs (AMD EPYC).", "rev-vdW-DF2 search for a saddle and its ends in our DFT code, with the learned potential PET-MAD choosing the steps (125 atoms): 2,951 s on 16 vCPUs (Intel Xeon).", "r²SCAN+rVV10 single point on a slab in our DFT code, with a search for lower electronic states, 2 runs (120 to 125 atoms): 239 to 243 s each on 16 vCPUs (AMD EPYC, Intel Xeon).", "optB88-vdW single point on a slab in our DFT code, with a search for lower electronic states, 2 runs (120 to 125 atoms): 70 to 142 s each on 16 vCPUs (AMD EPYC, Intel Xeon).", "RPBE single point on a slab in our DFT code, with a search for lower electronic states, 2 runs (120 to 125 atoms): 45 to 88 s each on 16 vCPUs (AMD EPYC, Intel Xeon).", "rev-vdW-DF2 force constants of an adsorbate by finite differences in our DFT code (125 atoms): 1,104 s on 16 vCPUs (Intel Xeon)."]}